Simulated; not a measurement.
{"formula": "Zr4CBi2N", "space_group": "P-3m1", "property": "electric field gradients and quadrupole couplings", "method": {"name": "r²SCAN", "program": "dft", "known_error": "In our tests on 74 crystals, 83 quadrupole couplings of various elements lay typically 10% from the measured ones, and within 25% four times in five, though small ones can be far off."}, "notes": ["The gradients are for atoms at rest. Vzz is the tensor's principal value of largest size. A coupling is the size of eQVzz/h, for the isotope's tabulated quadrupole moment Q (Stone, IAEA, INDC(NDS)-0833, 2021, and for Bi arXiv:2503.19488). A site's number counts its element's sites in the structure's order. The gradients are calculated with harder PAW data than usual, which can change the gradients at elements other than Bi by about a tenth.", "Spin–orbit coupling is left out, which can move the gradients at and beside Bi. In our tests it moved some heavy elements' by next to nothing, and Bi's in Bi₂Se₃ by over half.", "At Zr1, Zr2, C and N, a coarser mesh of k-points may change the gradient by up to a quarter, or by 0.04 × 10²¹ V/m² where it is small."], "values": {"sites": {"Zr1": {"Vzz_1e21_V_per_m2": 3.26, "asymmetry": 0.0, "isotope": "91Zr", "quadrupole_coupling_size_MHz": 13.9, "highest_NQR_line_MHz": 4.16}, "Zr2": {"Vzz_1e21_V_per_m2": 2.76, "asymmetry": 0.0, "isotope": "91Zr", "quadrupole_coupling_size_MHz": 11.7, "highest_NQR_line_MHz": 3.52}, "C": {"Vzz_1e21_V_per_m2": 0.14, "asymmetry": 0.0}, "Bi": {"Vzz_1e21_V_per_m2": -44.2, "asymmetry": 0.0, "Vzz_axis": "along c", "isotope": "209Bi", "quadrupole_coupling_size_MHz": 451, "highest_NQR_line_MHz": 75.2}, "N": {"Vzz_1e21_V_per_m2": -0.55, "asymmetry": 0.0, "isotope": "14N", "quadrupole_coupling_size_MHz": 0.274, "highest_NQR_line_MHz": 0.205}}}, "structure": {"cell": {"a": 3.5, "c": 13.957}, "sites": [["Zr", "2d", "1/3", "2/3", 0.0852], ["Zr", "2d", "1/3", "2/3", 0.4205], ["C", "1a", 0, 0, 0], ["Bi", "2d", "1/3", "2/3", 0.7455], ["N", "1b", 0, 0, 0.5]], "relaxed_in": "r²SCAN", "starting_structure": "a calculated one from the Open Quantum Materials Database"}, "ground_state": {"method": "r²SCAN", "program": "dft", "energy_above_hull_meV_per_atom": 90, "magnetic_order": "none"}, "notes_on_the_results": {"notes": ["By Löwdin's projections, Bi's p orbital along the axis of Vzz holds 1.33 electrons, and the two across it 1.12 each on average. These counts move charge from anions to cations, so they compare only between sites with like neighbours, and to about 0.03 electron. In our tests such counts followed large changes of a gradient, but not always those of about 10%."]}, "run_times": {"this_property": ["r²SCAN single point with electric field gradients, 2 runs (8 atoms, 800 eV cutoff): 16 s (1,620 k-points) and 31 s (3,174 k-points) on 16 vCPUs (AMD EPYC).", "r²SCAN single point (8 atoms, 784 k-points): 14 s on 4 vCPUs (AMD EPYC).", "Together these used 13 vCPU-minutes."]}}